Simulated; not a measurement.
{"property": "hyperfine couplings of a paramagnetic defect, as ESR and ENDOR would see them", "host": "wurtzite GaN", "formula": "GaN", "defect": "Re on a site of Ga", "symbol": "Re_Ga", "charge": 1, "spin_S": "1/2", "method": "Every coupling is calculated by DFT, and not measured, in the plane-wave PAW program VASP 6.6.1 (a patched build), with the tensors as in Szász, Hornos, Marsman and Gali (Phys. Rev. B 88, 075202). Each is under its method's name: the screened hybrid HSE06; DD-PBE0, an unscreened hybrid with a share of 1/ε∞ = 0.184 of exact exchange (with ε∞ from r²SCAN in our DFT code); the meta-GGA r²SCAN; or the GGA PBEsol. With less exact exchange a trapped carrier tends to spread further. The cell has 156 sites, on r²SCAN's lattice from our DFT code, with one mean-value k-point, a cutoff of 405 eV and the PAW files Ga_d_GW, N and Re_pv. The starting structure and the spin came from an earlier search over sites, shapes and spins, in r²SCAN and HSE06 in our DFT code. HSE06 relaxed it at that spin, aiming at forces under 0.05 eV/Å. Each method was then made self-consistent at that one structure and spin, from HSE06's orbitals. To show the one k-point's error, which is probably smaller in the hybrids, PBEsol was also run on a 2×2×2 Monkhorst–Pack mesh. The contact term includes VASP's perturbative term for the core's polarisation at N and Re, which VASP finds with a GGA's potential in every method. It leaves out the frozen core's polarisation at Ga. No quadrupole coupling is given for Re, as the field gradient there depends too much on the PAW file or on spin–orbit coupling. The calculation is scalar-relativistic, with no spin–orbit coupling, and so has no g shift and no orbital term. It has no vibrations either. Nuclear spins, moments and abundances are from EasySpin's table, after Stone (IAEA INDC(NDS)-0658 and 0650).", "lab_check": "For transition-metal guests' own nuclei, the method missed its check against 28 measured couplings: HSE06's median error in a coupling's size was 39%, with 8 within 30%. DD-PBE0's was 39%, r²SCAN's 51% and PBEsol's 48%. Even the 16 d³ and d⁵ ions of V to Fe, which have little orbital moment, were all too small in size in HSE06, by 30 to 57%. The 5 d⁷ and d⁸ ions of Co, Ni and Cu, whose orbital term is left out, were all too large, by 15 to 216%. For nuclei other than transition-metal guests' own, the method passed its check against 73 measured couplings of 45 centres: HSE06's median error in a coupling's size was 7%, with 65 within 30%. DD-PBE0's was 7%, r²SCAN's 10% and PBEsol's 19%. HSE06's median error in 16 measured quadrupole couplings' sizes was 8%, and 58 of 71 centres had the point group of their source's model. Signs weren't checked, and many of the measured values were read from abstracts or from others' tables. Another 8 measured centres have no finished calculation.", "known_error": "In tests in HSE06 on a few centres, the largest coupling of the atom with the most spin changed by up to 7% in a cell twice as large (5 centres, in SiC, AlN, Si₃N₄ and HfO₂), by up to 3% with a higher cutoff and finer grids (9 centres), and by under 1% when relaxed further (10). In the first two of those tests, weaker couplings changed by up to 11% and 6%. All of those were at the Γ point. For five more centres in smaller cells of InGaZnO₄, In₂O₃ and ZnO, three of them at a mean-value point, the higher cutoff and finer grids changed none by over 4%. In narrower gaps the spin reaches further, and the errors are larger: for Se⁺ in Si, in PBEsol, 512 sites on a mesh changed the nearest Si's coupling by about 20%, and a weaker one by over a factor of two. Each PAW file was tested on a few small radicals or free ions, against all-electron X2C in PySCF in the same functional, with the coupling's operator by our own code. Each isotope below has VASP's error in a for the worst test with s-like spin, and for the worst with pure p or d spin, whose a comes from polarisation alone, where there was such a test. Those errors are percentages of the all-electron HSE06 value, and a positive one lies on the side away from zero. With p or d spin, much of r²SCAN's and PBEsol's difference from HSE06 in a is this error in the core's treatment, so b and the atoms' spins compare the functionals more fairly. The field gradients weren't tested in that way. Quadrupole couplings of B, Zn, Ga, Ge and In may be somewhat off. Searching 47 defects again, with three times the random moves, found a state that was over 0.1 eV lower at 5 of their 154 stable charges (3%), all in oxides.", "definitions": "Couplings are for H = S·A·I, with the state's whole spin S, and include the sign of the isotope's magnetic moment. The isotropic part a is the contact term. The axial part b is half of the dipolar principal value of largest size, so an axial tensor has a + 2b along its axis and a − b across it. At g = 2, 28.0 MHz splits a line by 1 mT. Vzz is the electric field gradient's principal value of largest size, and η is |Vxx − Vyy|/|Vzz|. In the methods other than HSE06, b and Vzz are from the principal values whose axes lie nearest to HSE06's. An atom's spin is the net spin, in electrons, of all the space that is nearer to it than to any other atom, so a vacancy's is shared among its neighbours. The parts by angular momentum are those within its PAW sphere, which misses much of a diffuse orbital and can take in some of a neighbour's. Places are in Å from the defect's middle. They and the axes are in the Cartesian frame of the primitive cell below. A small v is a vacancy.", "notes": ["Spin lies in the d shell of Re. Except in high-spin d⁵ and octahedral d³, the missing orbital term can change its couplings by up to a factor of three, or even their sign.", "No a is given for Re. ", "Re's b may be too large, through its PAW file."], "structure_in_HSE06": {"in_words": "One Re lies on a 4-fold site of Ga, with 4 N at 1.93 to 2.04 Å.", "atoms_as_element_x_y_z_spin": ["Re 0.00 0.00 0.00 0.74", "N 1.66 -0.86 -0.50 0.05", "N -1.67 -0.85 -0.50 0.05", "N -0.01 1.93 -0.50 0.02", "N -0.01 0.08 2.04 0.03"]}, "spin_on_all_atoms_by_element": {"HSE06": {"Ga": 0.08, "N": 0.18, "Re": 0.74}, "DD-PBE0": {"Ga": 0.08, "N": 0.19, "Re": 0.72}, "r²SCAN": {"Ga": 0.08, "N": 0.2, "Re": 0.71}, "PBEsol": {"Ga": 0.1, "N": 0.23, "Re": 0.67}, "PBEsol on the mesh": {"Ga": 0.1, "N": 0.23, "Re": 0.67}}, "isotopes": {"¹⁸⁷Re": {"I": "5/2", "γ/2π_MHz/T": 9.817, "Q_barn": 2.07, "natural_abundance_percent": 62.6, "tests_on_radicals": {"with pure d spin": {"all_electron_a_in_HSE06_MHz": -1908, "VASP's_error_percent": {"HSE06": -3, "r²SCAN": 2, "PBEsol": 18}}}}, "⁶⁹Ga": {"I": "3/2", "γ/2π_MHz/T": 10.248, "Q_barn": 0.171, "natural_abundance_percent": 60.108, "tests_on_radicals": {"with s-like spin": {"all_electron_a_in_HSE06_MHz": 1783, "VASP's_error_percent": {"HSE06": -1, "r²SCAN": -3, "PBEsol": 0}}, "with pure p spin": {"all_electron_a_in_HSE06_MHz": -310, "VASP's_error_percent": {"HSE06": 22, "r²SCAN": 31, "PBEsol": 5}}, "VASP's_error_in_b_in_HSE06_percent": -2}}, "¹⁴N": {"I": "1", "γ/2π_MHz/T": 3.078, "Q_barn": 0.02044, "natural_abundance_percent": 99.632, "tests_on_radicals": {"with s-like spin": {"all_electron_a_in_HSE06_MHz": 127, "VASP's_error_percent": {"HSE06": 2, "r²SCAN": 13, "PBEsol": 5}}, "with pure p spin": {"all_electron_a_in_HSE06_MHz": 26.2, "VASP's_error_percent": {"HSE06": 6, "r²SCAN": 67, "PBEsol": 22}}, "VASP's_error_in_b_in_HSE06_percent": 3}}}, "about_the_shells": "No symmetry was imposed on the runs. The approximate point group has those of the crystal's operations that keep the nearby atoms within 0.07 Å (0.2 Å in a flexible network, if its bonds match), and the main spins and their couplings within 15%, in HSE06 or on a mesh if one was run. Spins and tensors are averaged over it, since the supercell and its k-point often have less symmetry than the defect. Where they split like nuclei by more than that, the group found is too low. A shell is the nuclei of one element that lie about as far from the defect's middle and whose principal values match within about 5% of the largest, by symmetry or by chance. Its values are their mean, and its place, neighbours and axis are those of one of them. Only the defect's own atoms, those with the most spin and the most strongly coupled are given, and none that lies nearly as close to the defect's image in the next cell. The values are for one frozen structure, whose spin can be gathered on fewer atoms than ESR finds. A real centre that hops or tunnels between like distortions shows their average, and one on another of the host's sites may differ.", "approximate_point_group": "Cs", "shells": [{"nucleus": "¹⁸⁷Re", "count": 1, "role": "the defect's own and the one with the most spin in HSE06", "place_Å": "0.00 0.00 0.00", "neighbours": "4 N at 1.93 to 2.04 Å", "spin_on_each_atom": {"HSE06": 0.738, "DD-PBE0": 0.725, "r²SCAN": 0.712, "PBEsol": 0.673, "PBEsol on the mesh": 0.672}, "spin_in_its_sphere_in_HSE06": {"s": 0.009, "p": 0.001, "d": 0.747}, "axial_b_MHz": {"HSE06": -213, "DD-PBE0": -211, "r²SCAN": -177, "PBEsol": -205, "PBEsol on the mesh": -205}, "axis_of_b_in_HSE06": "0.00 0.87 0.49"}, {"nucleus": "⁶⁹Ga", "count": 4, "place_Å": "1.62 -0.86 -2.50", "from_the_nearest_atom_with_the_most_spin_Å": 3.1, "neighbours": "4 N at 1.92 to 2.00 Å", "spin_on_each_atom": {"HSE06": 0.011, "DD-PBE0": 0.011, "r²SCAN": 0.012, "PBEsol": 0.013, "PBEsol on the mesh": 0.013}, "spin_in_its_sphere_in_HSE06": {"s": 0.004, "p": 0.008, "d": 0.001}, "isotropic_a_MHz": {"HSE06": 81.8, "DD-PBE0": 85.8, "r²SCAN": 99.7, "PBEsol": 103, "PBEsol on the mesh": 101}, "axial_b_MHz": {"HSE06": 5.32, "DD-PBE0": 5.45, "r²SCAN": 5.75, "PBEsol": 5.83, "PBEsol on the mesh": 5.84}, "principal_values_in_HSE06_MHz": [92.5, 76.8, 76.3], "axis_of_b_in_HSE06": "0.06 -0.02 1.00", "quadrupole_coupling_eQVzz/h_MHz": {"HSE06": 19.7, "DD-PBE0": 19.7, "r²SCAN": 19.3, "PBEsol": 19.5, "PBEsol on the mesh": 19.5}, "η_in_HSE06": 0.38}, {"nucleus": "⁶⁹Ga", "count": 2, "place_Å": "1.61 2.86 0.17", "from_the_nearest_atom_with_the_most_spin_Å": 3.28, "neighbours": "4 N at 1.93 to 1.98 Å", "spin_on_each_atom": {"HSE06": 0.007, "DD-PBE0": 0.007, "r²SCAN": 0.007, "PBEsol": 0.008, "PBEsol on the mesh": 0.008}, "spin_in_its_sphere_in_HSE06": {"s": 0.003, "p": 0.005}, "isotropic_a_MHz": {"HSE06": 54.7, "DD-PBE0": 57.3, "r²SCAN": 63.2, "PBEsol": 69.1, "PBEsol on the mesh": 64.9}, "axial_b_MHz": {"HSE06": 3.52, "DD-PBE0": 3.61, "r²SCAN": 3.77, "PBEsol": 3.91, "PBEsol on the mesh": 3.9}, "principal_values_in_HSE06_MHz": [61.8, 51.4, 51.0], "axis_of_b_in_HSE06": "0.72 0.53 0.44", "quadrupole_coupling_eQVzz/h_MHz": {"HSE06": 11.6, "DD-PBE0": 11.6, "r²SCAN": 11.5, "PBEsol": 11.8, "PBEsol on the mesh": 11.8}, "η_in_HSE06": 0.24}, {"nucleus": "⁶⁹Ga", "count": 2, "place_Å": "1.59 -0.85 2.74", "from_the_nearest_atom_with_the_most_spin_Å": 3.28, "neighbours": "4 N at 1.94 to 1.98 Å", "spin_on_each_atom": {"HSE06": 0.006, "DD-PBE0": 0.006, "r²SCAN": 0.006, "PBEsol": 0.008, "PBEsol on the mesh": 0.008}, "spin_in_its_sphere_in_HSE06": {"s": 0.002, "p": 0.004, "d": 0.001}, "isotropic_a_MHz": {"HSE06": 39.3, "DD-PBE0": 41.2, "r²SCAN": 42.2, "PBEsol": 48.8, "PBEsol on the mesh": 50.1}, "axial_b_MHz": {"HSE06": 3.41, "DD-PBE0": 3.51, "r²SCAN": 3.48, "PBEsol": 3.88, "PBEsol on the mesh": 3.9}, "principal_values_in_HSE06_MHz": [46.1, 36.3, 35.4], "axis_of_b_in_HSE06": "0.71 -0.68 0.20", "quadrupole_coupling_eQVzz/h_MHz": {"HSE06": 8.56, "DD-PBE0": 8.67, "r²SCAN": 8.61, "PBEsol": 9.14, "PBEsol on the mesh": 9.09}, "η_in_HSE06": 0.27}, {"nucleus": "⁶⁹Ga", "count": 2, "place_Å": "3.25 0.10 0.17", "from_the_nearest_atom_with_the_most_spin_Å": 3.25, "neighbours": "4 N at 1.93 to 1.98 Å", "spin_on_each_atom": {"HSE06": 0.001, "DD-PBE0": 0.001, "r²SCAN": 0.001, "PBEsol": 0.001, "PBEsol on the mesh": 0.001}, "isotropic_a_MHz": {"HSE06": -8.97, "DD-PBE0": -9.83, "r²SCAN": -6.76, "PBEsol": -14.9, "PBEsol on the mesh": -13.1}, "axial_b_MHz": {"HSE06": -0.49, "DD-PBE0": -0.49, "r²SCAN": -0.43, "PBEsol": -0.55, "PBEsol on the mesh": -0.55}, "principal_values_in_HSE06_MHz": [-9.96, -8.72, -8.23], "axis_of_b_in_HSE06": "0.46 0.66 0.59", "quadrupole_coupling_eQVzz/h_MHz": {"HSE06": 15.5, "DD-PBE0": 15.4, "r²SCAN": 15.0, "PBEsol": 15.2, "PBEsol on the mesh": 15.2}, "η_in_HSE06": 0.24}, {"nucleus": "⁶⁹Ga", "count": 1, "place_Å": "0.00 1.93 2.73", "from_the_nearest_atom_with_the_most_spin_Å": 3.34, "neighbours": "4 N at 1.94 to 1.97 Å", "spin_on_each_atom": {"HSE06": 0.002, "DD-PBE0": 0.002, "r²SCAN": 0.001, "PBEsol": 0.003, "PBEsol on the mesh": 0.003}, "spin_in_its_sphere_in_HSE06": {"d": 0.001}, "isotropic_a_MHz": {"HSE06": -7.69, "DD-PBE0": -8.04, "r²SCAN": -19.7, "PBEsol": -7.31, "PBEsol on the mesh": -8.94}, "axial_b_MHz": {"HSE06": -0.43, "DD-PBE0": -0.44, "r²SCAN": -0.52, "PBEsol": -0.5, "PBEsol on the mesh": -0.51}, "principal_values_in_HSE06_MHz": [-8.54, -7.48, -7.04], "axis_of_b_in_HSE06": "0.00 0.76 -0.65", "quadrupole_coupling_eQVzz/h_MHz": {"HSE06": -4.07, "DD-PBE0": -4.04, "r²SCAN": -4.1, "PBEsol": -4.02, "PBEsol on the mesh": -4.02}, "η_in_HSE06": 0.88}, {"nucleus": "⁶⁹Ga", "count": 1, "place_Å": "-0.01 1.95 -2.47", "from_the_nearest_atom_with_the_most_spin_Å": 3.15, "neighbours": "4 N at 1.93 to 1.97 Å", "spin_on_each_atom": {"HSE06": 0.0, "DD-PBE0": 0.0, "r²SCAN": 0.0, "PBEsol": 0.0, "PBEsol on the mesh": 0.0}, "isotropic_a_MHz": {"HSE06": -7.31, "DD-PBE0": -7.93, "r²SCAN": -9.61, "PBEsol": -10.0, "PBEsol on the mesh": -9.23}, "axial_b_MHz": {"HSE06": 0.51, "DD-PBE0": 0.5, "r²SCAN": 0.33, "PBEsol": 0.48, "PBEsol on the mesh": 0.49}, "principal_values_in_HSE06_MHz": [-8.04, -7.59, -6.3], "axis_of_b_in_HSE06": "0.00 0.71 -0.70", "quadrupole_coupling_eQVzz/h_MHz": {"HSE06": 9.57, "DD-PBE0": 9.51, "r²SCAN": 9.38, "PBEsol": 9.4, "PBEsol on the mesh": 9.38}, "η_in_HSE06": 0.93}, {"nucleus": "¹⁴N", "count": 2, "place_Å": "1.66 -0.86 -0.50", "from_the_nearest_atom_with_the_most_spin_Å": 1.93, "neighbours": "1 Re at 1.93 Å and 3 Ga at 1.98 to 2.00 Å", "spin_on_each_atom": {"HSE06": 0.049, "DD-PBE0": 0.05, "r²SCAN": 0.054, "PBEsol": 0.055, "PBEsol on the mesh": 0.055}, "spin_in_its_sphere_in_HSE06": {"p": 0.015}, "isotropic_a_MHz": {"HSE06": -2.14, "DD-PBE0": -2.01, "r²SCAN": 0.91, "PBEsol": -1.76, "PBEsol on the mesh": -1.65}, "core's_part_of_a_in_HSE06_MHz": -1.4, "axial_b_MHz": {"HSE06": 2.59, "DD-PBE0": 2.56, "r²SCAN": 2.44, "PBEsol": 2.45, "PBEsol on the mesh": 2.45}, "principal_values_in_HSE06_MHz": [-5.08, -4.38, 3.05], "axis_of_b_in_HSE06": "0.00 -0.48 0.88", "quadrupole_coupling_eQVzz/h_MHz": {"HSE06": 0.31, "DD-PBE0": 0.31, "r²SCAN": 0.28, "PBEsol": 0.32, "PBEsol on the mesh": 0.33}, "η_in_HSE06": 0.93}], "agreement_between_methods": {"about": "Each is against HSE06. The overlap is 1 − Σ|s − s′|/Σ(|s| + |s′|) over all atoms, and is 1 where their spins are the same. The counts and the mean are over the shells above that have a principal value of 5 MHz or more in HSE06, and the mean is of the changes' sizes, in the principal value whose axis lies nearest to that of HSE06's largest.", "DD-PBE0": {"overlap_of_the_atoms'_spins": 0.99, "shells_with_the_same_sign_of_a": "7 of 7", "same_strongest_shell": true, "mean_change_in_the_largest_principal_value_percent": 5}, "r²SCAN": {"overlap_of_the_atoms'_spins": 0.97, "shells_with_the_same_sign_of_a": "6 of 7", "same_strongest_shell": true, "mean_change_in_the_largest_principal_value_percent": 41}, "PBEsol": {"overlap_of_the_atoms'_spins": 0.93, "shells_with_the_same_sign_of_a": "7 of 7", "same_strongest_shell": true, "mean_change_in_the_largest_principal_value_percent": 26}}, "host_crystal": {"space_group": "P6_3mc", "primitive_cell_Å": ["3.1839 0.0000 0.0000", "-1.5920 2.7574 0.0000", "0.0000 0.0000 5.1846"], "supercell_matrix": [[3, -1, 1], [-2, -3, 2], [1, -2, -2]], "nearest_image_Å": 12.6}, "run_times": ["a rough start in PBEsol or PBEsol+U, an HSE06 relaxation, and the couplings in HSE06 and then in the three other methods, and in PBEsol on a mesh, in VASP (156 atoms): 17,693 s on 32 vCPUs (AMD EPYC)."]}